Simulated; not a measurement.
{"formula": "Zr3CoNiCuAl3", "space_group": "P-6", "property": "orbital make-up of the electronic states", "method": {"name": "r²SCAN, with Löwdin's projections of the states", "program": "our DFT code", "known_error": "In our tests on 61 crystals, our DFT code and VASP agreed within 0.05 eV on a centre and 1 point on a share nine times in ten, but another choice of orbitals often changes a share by 10 to 60% of itself, and typically moves a centre by 0.1 eV, or by 0.3 for an early metal's d and 0.7 for a metal's p."}, "notes": ["Our DFT code projects the states on free atoms' orbitals, made orthogonal by Löwdin's method, and our own script averages over energy, so counts and shares are approximate.", "A shell's centre is the mean energy of the middle 80% of its filled states, over all its element's atoms, and its marks are the means around their 10% and 90% points. Its count includes its share of the bonds, so a formally empty shell has one too.", "Energies are from the Fermi level, and states are counted down to −12 eV, or −17 for Zr 4d and Al 3p. A shell may have gaps between its marks, so its centre is a mean and needn't be a level. Weight in a distant band can pull a mark far out, and the centre too.", "Densities of states are of both spins, and are converged to about 5%, except beside narrow peaks and in dips. Those at the Fermi level are averaged over about 0.1 eV, so beside a steep edge they take in its tail.", "The rest of the states lies in shells that aren't named, such as most elements' outer s, or in no orbital, as between the atoms. Most metals' empty p shells aren't projected on, so their neighbours' counts and shares take in part of that weight."], "caution": "The crystal's structure or ground state is in some doubt; see the notes after the results.", "structure": {"cell": {"a": 6.93, "c": 3.46}, "sites": [["Zr", "3j", 0.3189, 0.0662, 0], ["Co", "1b", 0, 0, 0.5], ["Ni", "1c", "1/3", "2/3", 0], ["Cu", "1f", "2/3", "1/3", 0.5], ["Al", "3k", 0.0834, 0.6623, 0.5]], "relaxed_in": "r²SCAN", "starting_structure": "a calculated one from the Open Quantum Materials Database"}, "values": {"filled_shells": {"Zr 4d": {"electrons_per_atom": 3.1, "centre_eV": -2.25, "lower_mark_eV": -4.9, "upper_mark_eV": -0.5}, "Co 3d": {"electrons_per_atom": 7.9, "centre_eV": -2.04, "lower_mark_eV": -3.1, "upper_mark_eV": -0.9}, "Ni 3d": {"electrons_per_atom": 8.9, "centre_eV": -2.36, "lower_mark_eV": -3.5, "upper_mark_eV": -1.2}, "Cu 3d": {"electrons_per_atom": 9.6, "centre_eV": -3.58, "lower_mark_eV": -4.1, "upper_mark_eV": -2.7}, "Al 3p": {"electrons_per_atom": 2.5, "centre_eV": -2.92, "lower_mark_eV": -6.1, "upper_mark_eV": -0.6}}, "states_at_the_fermi_level_per_eV_per_atom": 0.26, "mean_states_per_eV_per_atom_in_ranges_from_the_fermi_level": {"−1.5 to 0 eV": 0.71, "−0.3 to 0 eV": 0.49, "0 to 0.3 eV": 0.32, "0 to 1.5 eV": 0.61}, "shares_at_the_fermi_level_percent": {"Zr 4d": 49, "Al 3p": 14, "Co 3d": 12, "Ni 3d": 7, "Cu 3d": 4, "the rest": 13}, "states_at_the_fermi_level_per_eV_per_atom_of_its_element": {"Zr 4d": 0.38, "Co 3d": 0.29, "Ni 3d": 0.16, "Cu 3d": 0.081, "Al 3p": 0.11}}, "ground_state": {"method": "r²SCAN", "program": "our DFT code", "energy_above_hull_meV_per_atom": 0, "magnetic_order": "antiferromagnetic"}, "notes_on_the_results": {"notes": ["Within 1.5 eV of the Fermi level the density of states, per eV and atom and averaged over about 0.1 eV, is highest (1.13) at +1.00 eV. It stays above half of that from +0.53 to +1.18 eV. Within 1.5 eV of the Fermi level it is lowest (0.26) at the Fermi level.", "The remaining notes are on the crystal's structure and ground state.", "DFT often gives a metal weak moments that the real one lacks, so this one's may not be real."]}, "run_times": {"this_property": ["Our DFT code, r²SCAN single point with density of states, 2 runs (18 atoms, 11×11×11 k-mesh for the density of states, spin-polarised): 3.6 min (6×6×6 k-mesh) and 7.7 min (9×9×9 k-mesh) on 16 vCPUs (AMD EPYC)."]}}